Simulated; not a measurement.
{"material": "amorphous SiO₂/largely crystalline HfO₂ with an oxide layer of 75% Nd and 25% Sr", "family": "dipole layers between amorphous silica and largely crystalline hafnia", "design": {"dopant": "Nd", "codopant": "Sr", "share": 25}, "added_cations_1e14_per_cm2": {"Nd": 5.44, "Sr": 1.81}, "method": "Learned potentials made this structure. NEP89 quenched the two films, and PET-MAD relaxed them, and then, with every mass set to 25 u, melted the middle of the stack at 5000 K, held it at 3200 K for 4.5 ps, cooled it to 1400 K in 9 ps and then to 100 K, and relaxed it. r²SCAN in our DFT code at 500 eV (PAW, Γ point, dipole correction) then relaxed it for up to 12 steps, towards 0.12 eV/Å. Atoms tagged 0 stayed where the potentials put them, and those tagged 2 moved as one body. The undoped stacks' and crystalline oxides' values were calculated beforehand in our DFT code, with the same PAW files. A threshold shift is the vacuum step of a blank, which is the same stack with a layer of HfO₂, less this stack's. The learned potential is poor for open 4f shells, so it melted La in place of Nd, and only the DFT relaxation tells the two apart. There Nd is trivalent, with its 4f electrons held in the core, so their levels are left out of the gap.", "check_against_measurements": "This method missed its check: for six elements, differences between mean shifts were 0.32 V off, where 0.25 was allowed and predicting no change gives 0.44. That supports a large change's direction, and not its size. The other quantities are unchecked. No measured shift was compared for Nd. Measured with Sr alone, in other stacks: the most negative of five caps of unknown dose (Kirsch et al., Applied Physics Letters, 2008), whose shifts were 0.25 to 0.6 V in size (Sivasubramani et al., VLSI Symposium 2007).", "limits": "There is no silicon channel, gate metal or fixed charge, and the layer was put at the interface by hand. The potentials have no explicit long-range electrostatics. PET-MAD's energies favour large dipoles more than r²SCAN's do, so it probably exaggerates differences between layers. The slab's free faces can set its gap. The melt's height is fixed by an assumed volume for each oxide, which the added thickness mostly repeats.", "note": "This is one small glass. Its step scatters from glass to glass by 0.6 to 1.2 V, depending on the layer, so only the mean of many is a prediction. A state's shares are as our DFT code divides it among the atoms, and another division would give other shares.", "caution": "Some of these results are doubtful; see the notes after them.", "zero_of_the_shifts": "The blank only adds HfO₂ to HfO₂, which should shift nothing, yet its vacuum step lies 0.26 ± 0.05 V from that of the stack with no layer, for an unknown cause. So the zero of these shifts is unsure by about that much, and those from the blank were mostly more negative than the measured ones.", "threshold_shift_of_all_cells_V": {"mean": -0.916, "standard_error": 0.079, "cells": 127, "mean_from_the_stack_with_no_layer": -0.652}, "r2SCAN": {"vacuum_step_hafnia_less_silica_eV": -0.744, "slab_gap_eV": 4.294, "highest_filled_state_shares": {"Si": 0.0, "O": 0.94, "Hf": 0.03, "Nd": 0.01, "Sr": 0.0}, "lowest_empty_state_shares": {"Si": 0.13, "O": 0.63, "Hf": 0.06, "Nd": 0.14, "Sr": 0.04}, "threshold_shift_V": -0.857, "largest_force_left_eV_per_angstrom": 0.297, "dopants": {"Nd": {"effective_coordination_number": 5.56, "oxygen_bond_angstrom": 2.416, "share_of_its_oxygens_on_Si": 0.35, "share_of_its_oxygens_on_Hf": 0.57}, "Sr": {"effective_coordination_number": 4.47, "oxygen_bond_angstrom": 2.512, "share_of_its_oxygens_on_Si": 0.8, "share_of_its_oxygens_on_Hf": 0.2}}, "Si_O_Si_bridges": 40, "oxygens_on_one_Si": 15, "O_O_bonds": 0}, "structure_from_the_learned_potentials": {"cell_angstrom": [10.5, 10.5, 29.0], "elements": "Si Si Si Si O Si O O O O O O O O Si O Si O O O O Si Si O Si O Si Si O Si O Si O O Si O O Si Si O Si O O O Si O Si O O O O O O O O Si O O O Si O O O O O O Si O O O Si O O O O Hf Hf Hf O O Hf O Hf O Hf O O Hf O O Hf Hf O O Hf Hf O O Hf Hf O O O O Hf O O Hf O Hf O O Hf O O O O O O O Hf O O O O Hf Hf O O O O O Hf Hf O O O O O O O O Hf Hf Nd O O Nd O Nd Sr O Nd O O Nd O Nd O O O Sr O", "tags": "1011010101001010100110011001000000101001000111001101111100101101010111101222222221111221111221211111112211122121212122121112112122111222121222221111111111111111111", "positions_angstrom": [[3.046, 8.038, 16.171], [0.029, 0.477, 6.049], [4.517, 1.292, 10.877], [2.101, 2.281, 9.733], [0.359, 4.674, 5.41], [10.052, 3.517, 10.546], [9.82, 3.483, 7.432], [9.377, 0.679, 11.933], [0.684, 6.24, 7.619], [7.211, 9.49, 11.903], [0.181, 1.954, 5.397], [3.672, 9.9, 7.701], [0.262, 7.314, 9.933], [10.15, 7.222, 5.42], [4.468, 3.829, 9.332], [7.643, 7.976, 5.498], [10.376, 6.046, 9.001], [6.54, 6.491, 7.297], [8.519, 3.264, 5.129], [4.763, 10.353, 10.134], [2.804, 8.434, 9.715], [5.299, 6.483, 8.308], [2.772, 0.63, 7.099], [3.551, 1.947, 14.588], [8.358, 10.262, 11.218], [7.267, 3.893, 7.351], [9.726, 9.904, 8.57], [4.623, 2.735, 13.608], [4.418, 3.445, 7.8], [9.18, 8.419, 5.925], [9.658, 9.838, 5.249], [4.358, 3.107, 6.23], [4.987, 6.878, 5.218], [2.139, 1.494, 8.328], [10.376, 4.12, 13.552], [1.559, 10.446, 6.257], [3.333, 6.515, 15.656], [0.732, 6.16, 5.989], [6.57, 6.749, 5.708], [5.208, 7.995, 8.939], [3.713, 6.039, 5.88], [9.44, 8.628, 7.544], [3.912, 6.239, 7.484], [5.179, 2.562, 10.078], [4.117, 9.194, 9.126], [1.465, 8.726, 11.886], [8.556, 4.02, 8.306], [9.779, 0.637, 7.493], [0.263, 4.659, 16.666], [9.792, 3.722, 12.088], [2.232, 6.563, 5.488], [0.606, 2.302, 10.313], [5.224, 5.28, 9.46], [10.155, 7.337, 14.643], [8.652, 3.247, 9.732], [1.279, 8.553, 10.311], [7.074, 5.351, 5.058], [8.817, 5.601, 8.629], [0.323, 2.693, 14.287], [9.993, 3.36, 5.82], [0.336, 4.79, 9.92], [2.869, 1.382, 10.872], [3.708, 4.437, 5.532], [0.575, 9.784, 9.461], [3.584, 1.677, 6.141], [1.25, 5.003, 13.558], [7.146, 3.866, 5.726], [2.888, 3.721, 9.775], [10.353, 8.654, 16.787], [8.489, 10.072, 9.613], [0.26, 8.705, 15.213], [5.812, 2.971, 5.496], [10.341, 10.18, 14.682], [0.649, 6.62, 23.889], [7.652, 6.62, 23.882], [4.152, 0.001, 22.412], [5.901, 2.666, 23.512], [7.651, 0.003, 22.413], [5.901, 4.136, 22.119], [9.403, 6.664, 21.926], [9.4, 2.665, 23.519], [1.928, 8.573, 15.057], [4.123, 4.221, 18.556], [9.194, 3.257, 18.723], [2.4, 6.788, 19.808], [5.902, 6.664, 21.926], [9.402, 4.136, 22.128], [4.15, 9.378, 18.487], [4.406, 3.852, 16.578], [4.14, 5.464, 20.301], [9.184, 6.008, 15.926], [7.652, 5.251, 22.409], [7.647, 3.813, 23.939], [0.594, 5.518, 20.216], [0.652, 5.253, 22.415], [7.6, 4.491, 18.418], [2.477, 8.105, 17.756], [0.829, 8.013, 19.824], [0.698, 9.499, 18.421], [2.388, 1.586, 19.739], [4.05, 4.249, 13.424], [4.118, 2.707, 19.891], [2.398, 1.416, 21.93], [2.4, 9.389, 22.128], [9.581, 1.48, 19.73], [0.696, 0.23, 20.244], [4.004, 8.019, 20.01], [0.649, 0.003, 22.415], [5.903, 1.413, 21.929], [5.818, 6.878, 19.801], [2.397, 6.667, 21.931], [7.707, 4.557, 16.439], [4.151, 5.252, 22.41], [4.927, 1.575, 12.409], [4.153, 6.618, 23.885], [2.451, 5.414, 18.341], [9.4, 9.388, 22.123], [4.152, 3.811, 23.938], [5.758, 5.489, 18.264], [5.902, 9.385, 22.122], [5.817, 1.439, 19.819], [7.699, 0.752, 20.17], [6.293, 2.88, 18.48], [0.651, 1.37, 23.89], [7.449, 7.98, 20.029], [9.298, 7.22, 19.891], [2.401, 2.665, 23.515], [9.324, 9.102, 19.084], [7.65, 9.062, 23.94], [0.648, 9.063, 23.94], [4.153, 0.195, 20.262], [0.723, 2.729, 20.07], [0.658, 4.22, 18.626], [2.4, 7.915, 23.516], [4.152, 9.06, 23.939], [0.651, 3.813, 23.942], [2.251, 2.96, 18.07], [7.651, 1.37, 23.889], [10.031, 0.788, 17.848], [4.15, 1.369, 23.884], [2.401, 4.138, 22.126], [9.4, 1.416, 21.932], [5.902, 7.914, 23.512], [9.4, 7.914, 23.512], [5.747, 5.452, 15.262], [9.147, 4.798, 14.317], [5.672, 0.238, 18.195], [9.272, 1.56, 15.745], [6.018, 2.885, 14.439], [7.617, 9.067, 17.579], [1.084, 0.627, 12.779], [7.361, 0.317, 15.835], [5.34, 1.587, 16.25], [4.965, 7.086, 13.596], [5.66, 8.068, 18.141], [2.272, 3.947, 15.527], [2.46, 0.169, 18.271], [2.883, 6.748, 13.156], [4.206, 9.182, 16.258], [7.59, 5.424, 20.269], [7.52, 7.235, 15.747], [6.558, 8.84, 14.069], [9.047, 6.198, 18.142]]}, "structure_after_r2SCAN": {"cell_angstrom": [10.5, 10.5, 29.0], "elements": "Si Si Si Si O Si O O O O O O O O Si O Si O O O O Si Si O Si O Si Si O Si O Si O O Si O O Si Si O Si O O O Si O Si O O O O O O O O Si O O O Si O O O O O O Si O O O Si O O O O Hf Hf Hf O O Hf O Hf O Hf O O Hf O O Hf Hf O O Hf Hf O O Hf Hf O O O O Hf O O Hf O Hf O O Hf O O O O O O O Hf O O O O Hf Hf O O O O O Hf Hf O O O O O O O O Hf Hf Nd O O Nd O Nd Sr O Nd O O Nd O Nd O O O Sr O", "tags": "1011010101001010100110011001000000101001000111001101111100101101010111101222222221111221111221211111112211122121212122121112112122111222121222221111111111111111111", "positions_angstrom": [[2.37, 7.404, 16.112], [0.029, 0.477, 6.049], [4.428, 1.235, 10.87], [2.048, 2.256, 9.742], [0.359, 4.674, 5.41], [9.98, 3.458, 10.539], [9.82, 3.483, 7.432], [9.414, 0.398, 11.98], [0.684, 6.24, 7.619], [7.203, 9.241, 11.811], [0.181, 1.954, 5.397], [3.672, 9.9, 7.701], [0.234, 7.291, 9.921], [10.15, 7.222, 5.42], [4.436, 3.804, 9.338], [7.643, 7.976, 5.498], [10.37, 6.022, 9.008], [6.54, 6.491, 7.297], [8.519, 3.264, 5.129], [4.716, 10.314, 10.127], [2.77, 8.404, 9.671], [5.299, 6.483, 8.308], [2.772, 0.63, 7.099], [3.11, 1.465, 14.435], [8.365, 10.064, 11.212], [7.267, 3.893, 7.351], [9.726, 9.904, 8.57], [4.205, 2.421, 13.631], [4.418, 3.445, 7.8], [9.18, 8.419, 5.925], [9.658, 9.838, 5.249], [4.358, 3.107, 6.23], [4.987, 6.878, 5.218], [2.139, 1.494, 8.328], [9.966, 3.773, 13.626], [1.559, 10.446, 6.257], [2.883, 5.929, 15.611], [0.732, 6.16, 5.989], [6.57, 6.749, 5.708], [5.196, 7.984, 8.947], [3.713, 6.039, 5.88], [9.44, 8.628, 7.544], [3.912, 6.239, 7.484], [5.104, 2.522, 10.099], [4.085, 9.168, 9.118], [1.448, 8.575, 11.893], [8.556, 4.02, 8.306], [9.779, 0.637, 7.493], [-0.322, 4.092, 16.61], [9.605, 3.548, 12.061], [2.232, 6.563, 5.488], [0.536, 2.278, 10.247], [5.21, 5.258, 9.448], [9.161, 7.073, 14.342], [8.592, 3.218, 9.7], [1.266, 8.508, 10.314], [7.074, 5.351, 5.058], [8.817, 5.601, 8.629], [-0.113, 2.314, 14.313], [9.993, 3.36, 5.82], [0.269, 4.768, 9.97], [2.786, 1.335, 10.864], [3.708, 4.437, 5.532], [0.564, 9.75, 9.468], [3.584, 1.677, 6.141], [0.803, 4.7, 13.768], [7.146, 3.866, 5.726], [2.846, 3.704, 9.769], [9.749, 7.752, 16.653], [8.473, 10.061, 9.59], [-0.39, 8.118, 15.09], [5.812, 2.971, 5.496], [9.975, 9.722, 14.821], [-0.042, 5.94, 23.799], [6.961, 5.94, 23.792], [3.461, -0.679, 22.322], [5.21, 1.986, 23.422], [6.96, -0.677, 22.323], [5.21, 3.456, 22.03], [8.713, 5.984, 21.837], [8.71, 1.985, 23.429], [1.236, 7.727, 14.935], [3.474, 3.544, 18.528], [8.526, 2.524, 18.544], [1.711, 6.114, 19.723], [5.212, 5.984, 21.836], [8.711, 3.456, 22.038], [3.443, 8.755, 18.4], [3.789, 3.21, 16.58], [3.478, 4.809, 20.213], [8.638, 5.521, 15.981], [6.961, 4.571, 22.319], [6.956, 3.133, 23.85], [-0.022, 4.825, 20.163], [-0.039, 4.573, 22.325], [6.979, 3.849, 18.364], [1.783, 7.407, 17.674], [0.127, 7.339, 19.744], [-0.005, 8.788, 18.315], [1.682, 0.917, 19.662], [3.502, 3.874, 13.435], [3.433, 2.024, 19.841], [1.707, 0.736, 21.84], [1.709, 8.709, 22.038], [8.897, 0.78, 19.632], [-0.013, -0.464, 20.155], [3.301, 7.364, 19.918], [-0.042, -0.677, 22.325], [5.212, 0.733, 21.839], [5.115, 6.253, 19.699], [1.707, 5.987, 21.841], [7.191, 4.072, 16.409], [3.46, 4.572, 22.321], [4.797, 1.439, 12.411], [3.462, 5.938, 23.795], [1.811, 4.748, 18.238], [8.71, 8.708, 22.033], [3.461, 3.131, 23.848], [5.126, 4.85, 18.167], [5.211, 8.705, 22.032], [5.129, 0.781, 19.728], [7.006, 0.063, 20.055], [5.637, 2.249, 18.427], [-0.04, 0.69, 23.8], [6.743, 7.34, 19.923], [8.596, 6.582, 19.83], [1.71, 1.985, 23.425], [8.617, 8.413, 18.912], [6.959, 8.382, 23.85], [-0.043, 8.383, 23.85], [3.477, -0.476, 20.166], [0.006, 2.048, 19.989], [-0.027, 3.572, 18.563], [1.709, 7.235, 23.426], [3.461, 8.38, 23.849], [-0.039, 3.133, 23.852], [1.58, 2.308, 18.024], [6.961, 0.69, 23.799], [9.399, 0.074, 17.755], [3.46, 0.689, 23.794], [1.71, 3.458, 22.036], [8.71, 0.736, 21.843], [5.211, 7.234, 23.422], [8.709, 7.234, 23.423], [5.182, 4.973, 15.469], [8.659, 4.397, 14.306], [4.95, -0.365, 18.057], [8.807, 1.029, 15.753], [5.509, 2.634, 14.582], [6.852, 8.549, 17.496], [1.037, 0.262, 13.059], [6.859, -0.125, 15.85], [4.821, 1.038, 16.143], [4.78, 6.472, 13.635], [4.94, 7.446, 18.035], [1.732, 3.485, 15.585], [1.726, -0.513, 18.215], [2.658, 6.154, 13.203], [3.387, 8.657, 16.211], [6.924, 4.769, 20.192], [6.952, 6.706, 15.939], [6.801, 7.822, 13.688], [8.539, 5.429, 18.185]]}, "notes_on_the_results": {"known_limit": "Where our DFT code holds a lanthanide's 4f shell in the core, it uses pslibrary's PAW files with an added f projector. That projector was set by agreement with VASP, so a repeat in VASP isn't wholly independent. "}, "run_times": ["melt and quench of 2 cells with the learned potential PET-MAD, 64 runs (163 atoms): 2,033 to 6,012 s each on 4 vCPUs (AMD EPYC, Intel Xeon).", "r²SCAN relaxation in our DFT code, 127 runs (163 atoms): 137 to 803 s each on 16 vCPUs (AMD EPYC, Intel Xeon).", "HSE06 single point in our DFT code, 4 runs (163 atoms): 498 to 912 s each on 16 vCPUs (AMD EPYC, Intel Xeon)."]}